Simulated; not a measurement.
{"formula": "B4C", "space_group": "Cm", "property": "relaxed structure and ground state", "method": {"name": "vdW-DF-cx", "program": "VASP 6.6.1", "in_general": "The crystal is relaxed with density functional theory in VASP, a plane-wave PAW code, using vdW-DF-cx, a nonlocal van der Waals functional, with spin. DFT starts from a learned potential's guess (PET-MAD or PET-OMat) where that lies near the starting structure, and from the starting structure too where the guess goes far. A few collinear magnetic orders are tried wherever a moment survives, and the relaxation keeps the starting symmetry unless such an order lowers it. All this is at 0 K, for perfectly ordered crystals, without zero-point energy, spin–orbit coupling or a Hubbard U. VASP gives the energies, forces and stresses, and our own optimiser moves the atoms and the cell, with the stress corrected for the finite cutoff.", "caveats": ["Real boron carbide has mostly B₁₁C icosahedra and C–B–C chains, and is rhombohedral because the C takes different places in different icosahedra. In this ordered monoclinic model it always takes the same."]}, "structure": {"cell": {"a": 8.781, "b": 5.606, "c": 5.052, "beta": 118.76}, "sites": [["B", "2a", 0, 0, 0], ["B", "2a", 0.1848, 0, 0.6582], ["B", "2a", 0.3829, 0, 0.6318], ["B", "2a", 0.6938, 0, 0.8084], ["B", "4b", 0.0244, 0.1627, 0.3249], ["B", "4b", 0.1323, 0.2572, 0.1186], ["B", "4b", 0.2507, 0.2547, 0.5147], ["B", "4b", 0.3565, 0.1612, 0.3037], ["C", "2a", 0.1964, 0, 0.9945], ["C", "2a", 0.5718, 0, 0.9232], ["C", "2a", 0.8184, 0, 0.7011]], "relaxed_in": "vdW-DF-cx", "starting_structure": "a calculated one from the Materials Project", "before_relaxation": {"space_group": "Cm", "cell": {"a": 8.755, "b": 5.594, "c": 5.046, "beta": 118.8}, "sites": [["B", "2a", 0, 0, 0], ["B", "2a", 0.1852, 0, 0.6566], ["B", "2a", 0.3833, 0, 0.631], ["B", "2a", 0.6939, 0, 0.8082], ["B", "4b", 0.0248, 0.1625, 0.3239], ["B", "4b", 0.1327, 0.2569, 0.1184], ["B", "4b", 0.2509, 0.2544, 0.5141], ["B", "4b", 0.3566, 0.161, 0.3039], ["C", "2a", 0.1964, 0, 0.9943], ["C", "2a", 0.5729, 0, 0.9228], ["C", "2a", 0.8176, 0, 0.7012]]}}, "values": {"volume_Å3_per_atom": 7.27, "density_g_per_cm3": 2.53, "formation_energy_eV_per_atom": -0.117, "band_gap_eV": 2.84, "least_direct_gap_eV": 3.1, "magnetic_order": "none"}, "notes_on_the_results": {"notes": ["Relaxed B₄C: space group Cm, 15 atoms in the primitive cell, 7.27 Å³ per atom, 2.53 g/cm³", "Neighbours: B1 and B6 have 2 C at 1.58 to 1.77 Å and 4 B at 1.76 to 1.81 Å. B2, B3 and B7 have 1 C at 1.60 to 1.65 Å and 5 B at 1.75 to 1.84 Å. B4 has 2 C at 1.44 Å (179° apart). B5 has 6 B at 1.73 to 1.84 Å. B8 has 5 B (1 at 1.73, 2 at 1.80 and 2 at 1.81 Å) and 1 C at 1.77 Å. C1 has 6 B (1 at 1.65, 1 at 1.74 and 4 at 1.77 Å). C2 and C3 have 4 B at 1.44 to 1.61 Å.", "Formation energy: −0.117 eV per atom, from α-rhombohedral B (space group R-3m) and graphite (space group P6_3/mmc).", "Magnetism: no moments survive from a start with parallel spins.", "Band gap (vdW-DF-cx): 2.84 eV, indirect, from the zone-boundary point k = (1, 0, 0) to the zone-boundary point k = (0, 0, 0.5). The least direct gap is 3.10 eV, at the zone-boundary point k = (0, 0, 0.5). Here k is in the reciprocal axes of the conventional cell."]}, "run_times": {"this_calculation": ["The learned potential PET-MAD, first guess at the structure, which DFT may not use (15 atoms): 10 s on 4 vCPUs (AMD EPYC).", "VASP, vdW-DF-cx single point, 2 runs (15 atoms): 26 s (48 k-points, spin-polarised, light settings) and 37 s (189 k-points) on 32 vCPUs (AMD EPYC).", "The learned potential PET-OMat, finite-difference Hessian to precondition DFT's relaxation (15 atoms): 10 s on 4 vCPUs (AMD EPYC).", "VASP, vdW-DF-cx relaxation (15 atoms, 48 k-points, 4 steps): 44 s on 32 vCPUs (AMD EPYC).", "VASP, vdW-DF-cx single point with band energies (15 atoms, 80 k-points, bands at 174 k-points): 37 s on 32 vCPUs (AMD EPYC).", "Together these used 78 vCPU-minutes."]}}